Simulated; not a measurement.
{"formula": "Fe4B6O12S", "space_group": "Cm", "property": "electric field gradients and quadrupole couplings", "method": {"name": "r²SCAN+U (U = 2.5 eV on Fe)", "program": "dft", "known_error": "In our tests on 74 crystals, none a known magnet or with a U, 83 quadrupole couplings lay typically 10% from the measured ones, but small ones can be far off, and in four salts with nearly degenerate d orbitals Fe's Mössbauer splittings were mostly 1.6 to 3 times too large."}, "notes": ["The gradients are for atoms at rest. Vzz is the tensor's principal value of largest size. A coupling is the size of eQVzz/h, for the isotope's tabulated quadrupole moment Q (Stone, IAEA, INDC(NDS)-0833, 2021). A site's number counts its element's sites in the structure's order.", "The gradients are those of the magnetic state, whose order, uneven filling of the orbitals or slight distortion can give a site a gradient or an asymmetry that the structure's symmetry forbids. Where it makes a site's atoms differ, the largest is given. An NQR line leaves out the hyperfine field of that order, which would split it.", "The remaining notes are on the crystal's structure and ground state.", "In our tests on oxides, the gap in r²SCAN with a U missed measured ones by 0.5 eV on average, and was about as often too wide as too narrow.", "r²SCAN+U can choose the wrong magnetic order, or give one to a crystal that really has none.", "With a U, an order of the d orbitals can distort a crystal far more than it really does."], "caution": "Some of these results are doubtful; see the notes after them.", "values": {"sites": {"Fe1": {"Vzz_1e21_V_per_m2": 20.3, "asymmetry": 0.19}, "Fe2": {"Vzz_1e21_V_per_m2": 19.8, "asymmetry": 0.19}, "Fe3": {"Vzz_1e21_V_per_m2": 19.9, "asymmetry": 0.21}, "B1": {"Vzz_1e21_V_per_m2": -0.16, "asymmetry": 0.35, "isotope": "11B", "quadrupole_coupling_size_MHz": 0.157, "highest_NQR_line_MHz": 0.08}, "B2": {"Vzz_1e21_V_per_m2": -0.15, "asymmetry": 0.42, "isotope": "11B", "quadrupole_coupling_size_MHz": 0.147, "highest_NQR_line_MHz": 0.076}, "B3": {"Vzz_1e21_V_per_m2": -0.156, "asymmetry": 0.19, "isotope": "11B", "quadrupole_coupling_size_MHz": 0.154, "highest_NQR_line_MHz": 0.077}, "O1": {"Vzz_1e21_V_per_m2": 8.98, "asymmetry": 0.78, "isotope": "17O", "quadrupole_coupling_size_MHz": 5.56, "highest_NQR_line_MHz": 1.52}, "O2": {"Vzz_1e21_V_per_m2": 8.99, "asymmetry": 0.84, "isotope": "17O", "quadrupole_coupling_size_MHz": 5.56, "highest_NQR_line_MHz": 1.51}, "O3": {"Vzz_1e21_V_per_m2": 9.19, "asymmetry": 0.82, "isotope": "17O", "quadrupole_coupling_size_MHz": 5.69, "highest_NQR_line_MHz": 1.55}, "O4": {"Vzz_1e21_V_per_m2": 9.13, "asymmetry": 0.82, "isotope": "17O", "quadrupole_coupling_size_MHz": 5.65, "highest_NQR_line_MHz": 1.54}, "O5": {"Vzz_1e21_V_per_m2": 9.02, "asymmetry": 0.76, "isotope": "17O", "quadrupole_coupling_size_MHz": 5.59, "highest_NQR_line_MHz": 1.54}, "O6": {"Vzz_1e21_V_per_m2": 9.21, "asymmetry": 0.9, "isotope": "17O", "quadrupole_coupling_size_MHz": 5.7, "highest_NQR_line_MHz": 1.53}, "O7": {"Vzz_1e21_V_per_m2": 9.2, "asymmetry": 0.85, "isotope": "17O", "quadrupole_coupling_size_MHz": 5.69, "highest_NQR_line_MHz": 1.54}, "S": {"Vzz_1e21_V_per_m2": -0.63, "asymmetry": 0.85, "isotope": "33S", "quadrupole_coupling_size_MHz": 1.06, "highest_NQR_line_MHz": 0.594}}}, "structure": {"cell": {"a": 7.711, "b": 10.853, "c": 6.677, "beta": 124.85}, "sites": [["Fe", "2a", 0, 0, 0], ["Fe", "2a", 0.3439, 0, 0.6909], ["Fe", "4b", 0.0194, 0.3253, 0.3426], ["B", "4b", 0.2242, 0.3742, 0.0982], ["B", "4b", 0.3497, 0.2492, 0.8458], ["B", "4b", 0.4743, 0.3739, 0.5949], ["O", "2a", 0.0579, 0, 0.6282], ["O", "2a", 0.7781, 0, 0.0664], ["O", "4b", 0.1413, 0.2106, 0.6323], ["O", "4b", 0.2823, 0.3507, 0.3482], ["O", "4b", 0.3475, 0.2871, 0.0564], ["O", "4b", 0.4188, 0.3559, 0.7705], ["O", "4b", 0.494, 0.1417, 0.9264], ["S", "2a", 0.3467, 0, 0.3446]], "relaxed_in": "r²SCAN+U (U = 2.5 eV on Fe)", "starting_structure": "a guess, made by putting other elements into another crystal's structure, and relaxing or resizing it with learned potentials"}, "ground_state": {"method": "r²SCAN+U", "program": "dft", "energy_above_hull_meV_per_atom": 0, "magnetic_order": "ferrimagnetic"}, "notes_on_the_results": {"notes": ["By Löwdin's projections, B1's p orbital along the axis of Vzz holds 0.59 electrons, and the two across it 0.59 each on average; B2's p orbital along the axis of Vzz holds 0.59 electrons, and the two across it 0.59 each on average; B3's p orbital along the axis of Vzz holds 0.59 electrons, and the two across it 0.59 each on average. These counts move charge from anions to cations, so they compare only between sites with like neighbours, and to about 0.03 electron. In our tests an imbalance of under 0.2 electron followed the gradient poorly.", "Where the asymmetry is near 1, Vzz's sign and axis say little.", "The remaining notes are on the crystal's structure and ground state.", "The crystal's structure is within 0.1 Å of space group I-43m.", "The crystal's relaxation began in space group I-43m with 23 atoms in the primitive cell, and didn't keep that symmetry.", "The lowest calculated mixture of competing phases rests on the fitted energy of Fe, with which that metal's compounds are usually off by 0.1 eV for each of its atoms, and seldom by over 0.3. Alloys and other metal-rich compounds of Fe are left out in r²SCAN+U, and one of them might lower the mixture.", "Its opposed Fe moments are equal, as in an antiferromagnet, and it counts as ferrimagnetic only because no symmetry relates their sites.", "The electrons with a U may settle in several states, and this is the lowest that a search found in this cell."]}, "run_times": {"this_property": ["r²SCAN+U single point with electric field gradients (23 atoms, 180 k-points, spin-polarised): 75 s on 16 vCPUs (AMD EPYC).", "r²SCAN+U single point (23 atoms, 180 k-points, spin-polarised): 1.8 min on 16 vCPUs (AMD EPYC).", "Together these used 48 vCPU-minutes."]}}